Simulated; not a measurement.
{"formula": "Hg3BeTe4", "space_group": "P-43m", "property": "phonon spectrum", "method": {"name": "harmonic phonons by finite displacements in r²SCAN+rVV10", "program": "The DFT code for the forces and phonopy 4.13 for the interpolation, with our own scripts for the force constants and sums", "known_error": "In our tests of r²SCAN on insulators without moments, the highest optical frequency at Γ, without any longitudinal shift, was typically 1.3% from the measured one (91 crystals) and the entropy at 298 K 1.2% (62), with nine in ten within about 6 and 4%, but one soft polar mode was 30% too low."}, "notes": ["The force constants are from frozen waves at 4 distinct wavevectors, on a superlattice that is at least 12 Å across.", "The LO–TO splitting is from Born charges and ε∞ found by perturbation theory with r²SCAN.", "The optical frequencies at Γ are without the shift of the longitudinal modes.", "The sums over the modes are given whether or not the crystal survives to each temperature, and leave out anharmonicity and thermal expansion.", "An instability between the calculated wavevectors could be missed, as could a weak one to a uniform strain.", "The Debye temperature is that of a Debye spectrum with the same mean frequency, and can lie far from the usual one, which rests on the sound waves.", "The dispersion's lines are in the reciprocal axes of the conventional cell, and run from Γ up to the wave that doubles the primitive cell. A point with * is interpolated, which is least sure for the lowest branches, and can make a real mode imaginary. At ζ = 0 the longitudinal modes have their shift for that direction.", "The values leave out spin–orbit coupling.", "The remaining notes are on the crystal's structure and ground state.", "The ground state's two gaps alone don't show whether spin–orbit coupling has inverted the bands.", "Without spin–orbit coupling, a narrow gap in r²SCAN+rVV10 of a compound of Sb, Te, Hg or Tl can be too wide as well as too narrow.", "With spin–orbit coupling a gap in r²SCAN+rVV10 is usually too narrow, unless the bands are inverted, so it needn't be nearer the real one than the gap without."], "structure": {"cell": {"a": 6.295}, "sites": [["Hg", "3c", 0, 0.5, 0.5], ["Be", "1a", 0, 0, 0], ["Te", "4e", 0.227, 0.227, 0.227]], "relaxed_in": "r²SCAN+rVV10", "starting_structure": "a calculated one, made by putting other elements into a structure from the Materials Project or the Crystallography Open Database and relaxing it with the learned potential PET-OMat"}, "values": {"has_imaginary_modes": false, "highest_frequency_cm-1": 407, "optical_frequencies_at_gamma_cm-1": [15, 15, 15, 35, 35, 35, 107, 107, 107, 124, 124, 124, 133, 138, 138, 141, 141, 141, 398, 398, 398], "highest_longitudinal_frequency_at_gamma_cm-1": 404, "frequencies_at_zone_boundary_cm-1": {"R": [20, 20, 20, 20, 20, 34, 34, 34, 78, 107, 107, 107, 120, 120, 128, 128, 128, 143, 144, 144, 144, 407, 407, 407], "M": [23, 25, 28, 28, 32, 46, 46, 49, 72, 100, 100, 108, 111, 127, 130, 130, 135, 138, 143, 150, 150, 386, 386, 406], "X": [23, 23, 26, 26, 28, 41, 52, 52, 65, 93, 104, 104, 124, 126, 126, 128, 138, 141, 141, 143, 154, 385, 385, 405]}, "dispersion_cm-1": {"(ζ, 0, 0)": {"ζ = 0": [0, 0, 0, 15, 15, 15, 35, 35, 38, 107, 107, 118, 124, 124, 131, 133, 138, 138, 141, 141, 141, 398, 398, 404], "ζ = 1/8*": [10, 10, 18, 18, 18, 19, 37, 37, 39, 106, 106, 115, 124, 124, 129, 134, 136, 138, 141, 141, 145, 396, 396, 404], "ζ = 1/4*": [17, 17, 23, 23, 23, 34, 43, 43, 45, 106, 106, 108, 125, 125, 128, 129, 137, 141, 141, 141, 150, 391, 391, 404], "ζ = 3/8*": [21, 21, 25, 25, 27, 39, 49, 49, 57, 98, 104, 104, 125, 125, 126, 128, 138, 141, 141, 143, 153, 387, 387, 405], "ζ = 1/2": [23, 23, 26, 26, 28, 41, 52, 52, 65, 93, 104, 104, 124, 126, 126, 128, 138, 141, 141, 143, 154, 385, 385, 405]}, "(ζ, ζ, 0)": {"ζ = 0": [0, 0, 0, 15, 15, 15, 35, 35, 38, 107, 107, 118, 124, 124, 131, 133, 138, 138, 141, 141, 141, 398, 398, 404], "ζ = 1/8*": [12, 16, 18, 20, 20, 26, 36, 39, 43, 106, 106, 112, 123, 125, 130, 133, 135, 137, 141, 144, 147, 395, 396, 402], "ζ = 1/4*": [19, 23, 25, 27, 28, 38, 39, 49, 58, 102, 104, 106, 120, 125, 130, 130, 133, 140, 140, 147, 151, 392, 393, 397], "ζ = 3/8*": [22, 25, 26, 29, 33, 43, 43, 52, 68, 99, 101, 107, 115, 125, 129, 130, 137, 138, 141, 149, 151, 388, 389, 401], "ζ = 1/2": [23, 25, 28, 28, 32, 46, 46, 49, 72, 100, 100, 108, 111, 127, 130, 130, 135, 138, 143, 150, 150, 386, 386, 406]}, "(ζ, ζ, ζ)": {"ζ = 0": [0, 0, 0, 15, 15, 15, 35, 35, 38, 107, 107, 118, 124, 124, 131, 133, 138, 138, 141, 141, 141, 398, 398, 404], "ζ = 1/8*": [15, 15, 19, 22, 22, 32, 38, 38, 48, 106, 106, 110, 123, 123, 131, 133, 133, 139, 140, 146, 146, 395, 395, 400], "ζ = 1/4*": [22, 22, 23, 26, 26, 43, 43, 45, 69, 100, 104, 104, 122, 122, 129, 129, 136, 136, 143, 149, 149, 394, 394, 397], "ζ = 3/8*": [21, 21, 22, 24, 24, 39, 39, 42, 75, 104, 106, 106, 119, 119, 129, 129, 130, 140, 145, 147, 147, 402, 402, 403], "ζ = 1/2": [20, 20, 20, 20, 20, 34, 34, 34, 78, 107, 107, 107, 120, 120, 128, 128, 128, 143, 144, 144, 144, 407, 407, 407]}}, "density_of_states": {"bin_width_cm-1": 25, "percent_of_modes": [11, 21, 5, 3, 18, 27, 3, 0, 0, 0, 0, 0, 0, 0, 0, 10, 3]}, "mean_frequency_cm-1": 126, "mean_frequency_by_element_cm-1": {"Hg": 60, "Be": 383, "Te": 111}, "debye_temperature_of_the_mean_frequency_K": 242, "widest_gap_cm-1": 231, "branch_groups": [{"branches": 9, "range_cm-1": [0, 78], "kinetic_energy_percent": {"Hg": 72, "Te": 28}}, {"branches": 12, "range_cm-1": [93, 154], "kinetic_energy_percent": {"Te": 78, "Hg": 21}}, {"branches": 3, "range_cm-1": [385, 407], "kinetic_energy_percent": {"Be": 96}}], "zero_point_energy_meV_per_atom": 23.5, "vibrational_free_energy_meV_per_atom": {"50 K": 21, "100 K": 11, "200 K": -21, "298 K": -64, "600 K": -241, "1000 K": -535}, "vibrational_entropy_J_per_K_mol_atoms": {"50 K": 12.1, "100 K": 23.3, "200 K": 37.8, "298 K": 47.1, "600 K": 64.1, "1000 K": 76.7}, "isochoric_heat_capacity_J_per_K_mol_atoms": {"50 K": 13.1, "100 K": 19.0, "200 K": 22.6, "298 K": 23.7, "600 K": 24.6, "1000 K": 24.8}, "isochoric_specific_heat_at_298_K_J_per_g_K": 0.169, "mean_on_site_force_constant_N_per_m": {"Hg": 66, "Be": 80, "Te": 110}, "rms_displacement_along_one_axis_at_298_K_Å": {"Hg": 0.18, "Be": 0.132, "Te": 0.131}, "rms_displacement_along_one_axis_at_0_K_Å": {"Hg": 0.047, "Be": 0.076, "Te": 0.041}}, "ground_state": {"method": "r²SCAN+rVV10", "program": "dft", "energy_above_hull_meV_per_atom": 28, "magnetic_order": "none"}, "notes_on_the_results": {"notes": ["The zone's boundary is listed only where a wave doubles the cell. The softest mode there has 78% of its kinetic energy on Hg and 22% on Te. Hg moves furthest."]}, "run_times": {"this_property": ["r²SCAN+rVV10 single point (8 atoms, 256 k-points): 20 s on 4 vCPUs (AMD EPYC).", "r²SCAN+rVV10 single point, 14 runs: from 19 s (8 atoms, 256 k-points) to 50 s (16 atoms, 128 k-points) on 16 vCPUs (AMD EPYC), summing to 8.5 min.", "r²SCAN DFPT permittivity and Born charges with their ground state (8 atoms, 256 k-points, further k-points of its own for the field's response): 38 s on 16 vCPUs (AMD EPYC).", "phonopy, phonon spectrum and thermal properties from given force constants (8 atoms): 2 s on 4 vCPUs (AMD EPYC).", "phonopy, phonon density of states from given force constants (8 atoms): 2 s on 4 vCPUs (AMD EPYC).", "phonopy, phonon dispersion from given force constants (8 atoms): 1 s on 4 vCPUs (AMD EPYC).", "Together these used 2.5 vCPU-hours."]}}